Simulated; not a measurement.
{"formula": "C10H4Cl2N2S", "space_group": "P-1", "property": "orbital make-up of the electronic states", "method": {"name": "r²SCAN+rVV10, with Löwdin's projections of the states", "program": "our DFT code", "known_error": "In our tests on 61 crystals, our DFT code and VASP agreed within 0.05 eV on a centre and 1 point on a share nine times in ten, but another choice of orbitals often changes a share by 10 to 60% of itself, and typically moves a centre by 0.1 eV, or by 0.3 for an early metal's d and 0.7 for a metal's p."}, "notes": ["Our DFT code projects the states on free atoms' orbitals, made orthogonal by Löwdin's method, and our own script averages over energy, so counts and shares are approximate.", "A shell's centre is the mean energy of the middle 80% of its filled states, over all its element's atoms, and its marks are the means around their 10% and 90% points. Its count includes its share of the bonds, so a formally empty shell has one too.", "What a shell has below the lowest energy that is counted, as in the 2s bands of N, O and F, is left out, so its count can be short.", "Energies are from the valence-band top, and states are counted down to −12 eV. A shell may have gaps between its marks, so its centre is a mean and needn't be a level. Weight in a distant band can pull a mark far out, and the centre too.", "The shares of the highest filled and the lowest empty state are means over any states that are degenerate with them. Those within 0.3 eV can differ, since a flatter band nearby can outweigh that state.", "The rest of the states lies in shells that aren't named, such as most elements' outer s, or in no orbital, as between the atoms."], "caution": "The crystal's structure or ground state is in some doubt; see the notes after the results.", "structure": {"cell": {"a": 6.647, "b": 8.581, "c": 9.459, "alpha": 67.71, "beta": 82.33, "gamma": 70.02}, "sites": [["C", "2i", 0.1525, 0.3066, 0.3436], ["C", "2i", 0.1799, 0.3295, 0.1897], ["C", "2i", 0.1937, 0.0682, 0.6143], ["C", "2i", 0.2032, 0.1337, 0.4499], ["C", "2i", 0.2559, 0.1836, 0.1415], ["C", "2i", 0.262, 0.8857, 0.6707], ["C", "2i", 0.2803, 0.9867, 0.401], ["C", "2i", 0.2865, 0.7505, 0.8172], ["C", "2i", 0.3066, 0.0111, 0.2465], ["C", "2i", 0.3194, 0.8286, 0.5364], ["H", "2i", 0.0949, 0.4193, 0.3808], ["H", "2i", 0.1453, 0.4623, 0.1045], ["H", "2i", 0.2753, 0.2067, 0.0203], ["H", "2i", 0.366, 0.8979, 0.2101], ["N", "2i", 0.355, 0.5821, 0.8428], ["N", "2i", 0.3929, 0.6663, 0.5403], ["S", "2i", 0.4284, 0.5037, 0.7049], ["Cl", "2i", 0.1066, 0.2107, 0.7119], ["Cl", "2i", 0.2173, 0.8094, 0.9784]], "relaxed_in": "r²SCAN+rVV10", "starting_structure": "a measured one from the Crystallography Open Database"}, "values": {"filled_shells": {"C 2p": {"electrons_per_atom": 2.6, "centre_eV": -5.51, "lower_mark_eV": -9.7, "upper_mark_eV": -1.6}, "H 1s": {"electrons_per_atom": 0.7, "centre_eV": -6.28, "lower_mark_eV": -9.9, "upper_mark_eV": -3.7}, "N 2p": {"electrons_per_atom": 3.4, "centre_eV": -4.58, "lower_mark_eV": -9.3, "upper_mark_eV": -1.9}, "S 3p": {"electrons_per_atom": 3.2, "centre_eV": -4.57, "lower_mark_eV": -9.0, "upper_mark_eV": -0.6}, "Cl 3p": {"electrons_per_atom": 5.0, "centre_eV": -4.09, "lower_mark_eV": -7.5, "upper_mark_eV": -2.4}}, "shares_within_0.3_eV_of_the_valence_band_top_percent": {"C 2p": 56, "S 3p": 24, "N 2p": 10, "Cl 3p": 9, "the rest": 1}, "shares_within_0.3_eV_of_the_conduction_band_bottom_percent": {"C 2p": 50, "N 2p": 29, "S 3p": 15, "Cl 3p": 2, "the rest": 4}, "shares_of_the_highest_filled_state_percent": {"C 2p": 54, "S 3p": 25, "N 2p": 10, "Cl 3p": 10, "the rest": 1}, "shares_of_the_lowest_empty_state_percent": {"C 2p": 48, "N 2p": 30, "S 3p": 18, "Cl 3p": 1, "the rest": 4}}, "ground_state": {"method": "r²SCAN+rVV10", "program": "our DFT code", "energy_above_hull_meV_per_atom": 334, "magnetic_order": "none"}, "notes_on_the_results": {"notes": ["The remaining notes are on the crystal's structure and ground state.", "Its volume ends 7% smaller than in the measured structure from which it began. The calculation leaves out thermal and zero-point expansion.", "In our tests on crystals of molecules, so narrow a gap in r²SCAN+rVV10 was typically 25 to 40% narrower than HSE06's, which may itself be too narrow."]}, "run_times": {"this_property": ["Our DFT code, r²SCAN+rVV10 single point with density of states (38 atoms, 48 k-points, 504-point k-mesh for the density of states): 1.7 min on 16 vCPUs (AMD EPYC)."]}}